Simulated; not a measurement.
{"formula": "(ClO2)NbF6", "space_group": "Pmmn", "property": "band gap", "method": {"name": "HSE06, without phonons or spin–orbit coupling, but for the values that name the coupling", "program": "dft", "known_error": "In our tests on crystals of molecules or rare-gas atoms, HSE06's gap was 2 to 4.6 eV narrower than our G₀W₀'s and 3.8 narrower than one measured band gap, though 0.3 above one edge of absorption."}, "notes": ["HSE06's band edges were sought on its k-mesh, at points where the ground state's bands lie at or near their edges, and where its own levels pointed to a narrower gap. So a place that symmetry doesn't fix is usually taken from those bands, and is only rough.", "Coordinates of k are in the reciprocal axes of the conventional cell."], "values": {"band_gap_eV": 4.37, "gap_type": "indirect", "valence_top_at": "zone-boundary point k = (0.5, 0.5, 0)", "conduction_bottom_at": "near k = (0.47, 0, 0.5)", "least_direct_gap_eV": 4.43, "least_direct_gap_at": "zone-boundary point k = (0.5, 0.5, 0)", "band_gap_with_spin_orbit_eV": 4.37}, "structure": {"origin_choice": 2, "cell": {"a": 7.01, "b": 7.129, "c": 5.702}, "sites": [["Nb", "2a", 0.25, 0.25, 0.009], ["Cl", "2b", 0.25, 0.75, 0.372], ["O", "4e", 0.25, 0.5806, 0.5008], ["F", "4e", 0.25, -0.0157, 0.0038], ["F", "4f", 0.055, 0.25, 0.2327], ["F", "4f", 0.0643, 0.25, 0.7535]], "relaxed_in": "r²SCAN+rVV10", "starting_structure": "a calculated one, made by putting other elements into a structure from the Materials Project or the Crystallography Open Database and relaxing it with the learned potential PET-OMat"}, "ground_state": {"method": "r²SCAN+rVV10", "program": "dft", "energy_above_hull_meV_per_atom": 0, "band_gap_eV": 3.0, "magnetic_order": "none"}, "notes_on_the_results": {"notes": ["Spin–orbit coupling doesn't change the gap in r²SCAN on this structure, and so is taken not to change HSE06's."]}, "run_times": {"this_property": ["HSE06 single point with band energies (20 atoms, 16 k-points, bands at 3 k-points): 17 s on 16 vCPUs (AMD EPYC).", "r²SCAN single point, 2 runs (20 atoms): 22 s (36 k-points) and 23 s (128 k-points) on 4 vCPUs (Intel Xeon).", "r²SCAN single point with band energies, 2 runs (20 atoms, 36 k-points): 9 s (bands at 72 k-points) and 10 s (bands at 56 k-points) on 16 vCPUs (Intel Xeon).", "r²SCAN single point with band energies, 3 runs (20 atoms, 36 k-points): from 13 s (bands at 8 k-points) to 26 s (bands at 12 k-points) on 4 vCPUs (Intel Xeon), summing to 64 s.", "r²SCAN+SOC single point with band energies (20 atoms, 36 k-points, with a search for the band edges over many further k-points): 16 s on 16 vCPUs (Intel Xeon).", "Together these used 21 vCPU-minutes.", "Of these, the runs added for a study of the band edges with spin–orbit coupling (methods run: r²SCAN, r²SCAN+SOC) used 17 vCPU-minutes.", "A calculation may also rest on runs that weren't added for it."]}}